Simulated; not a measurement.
{"formula": "PbMoO4", "space_group": "I4_1/a", "property": "the optical frequencies, with the atoms that move in each", "method": {"name": "lattice dynamics at Γ, starting from the crystal as relaxed in revTPSS", "program": "VASP 6.6.1", "run_in": "revTPSS", "as_run": ["VASP calculated the vibrations at Γ from displacements in revTPSS, for the relaxed crystal."], "in_general": "The harmonic frequencies at the zone centre of the primitive cell are calculated in the ground state's own method and magnetic order, for a metal or an insulator. They leave out the longitudinal shift, anharmonicity and the rest of the zone, so they can't show that a crystal is stable. Against 15 or more crystals' measurements, r²SCAN's and HSE06's highest frequency was typically 2 or 3% off, more if soft. Our DFT code gives the force constants, or VASP the forces on displaced atoms, from which our own scripts take them. The scripts impose the crystal's symmetry and the acoustic sum rule, and find the modes."}, "notes": ["VASP calculated the vibrations at Γ from displacements in revTPSS, for the relaxed crystal."], "structure": {"origin_choice": 2, "cell": {"a": 5.463, "c": 12.062}, "sites": [["Pb", "4a", 0, 0.25, 0.125], ["Mo", "4b", 0, 0.25, 0.625], ["O", "16f", 0.1399, 0.0162, 0.7068]], "relaxed_in": "revTPSS", "starting_structure": "a measured one from the Crystallography Open Database"}, "values": {"lowest_optical_vibration_at_Γ_in_cm⁻¹": 62, "highest_vibration_at_Γ_without_the_longitudinal_shift_in_cm⁻¹": 857}, "notes_on_the_results": {"notes": ["Optical vibrations at Γ in cm⁻¹, each with the element that has the largest share of its kinetic energy: 62 (×2, 98% Pb), 70 (67% Mo), 72 (92% Pb), 72 (43% Pb), 85 (×2, 37% Pb), 107 (×2, 93% O), 107 (×2, 51% Mo), 173 (100% O), 195 (×2, 83% O), 207 (100% O), 246 (85% O), 289 (×2, 82% O), 307 (100% O), 308 (100% O), 342 (97% O), 348 (×2, 92% O), 360 (96% O), 378 (100% O), 738 (×2, 77% O), 743 (81% O), 745 (×2, 76% O), 761 (74% O), 857 (100% O), 857 (100% O). In a polar crystal these are the transverse frequencies.", "Each element's frequency in cm⁻¹, if one of its atoms moved in every primitive cell, all in step, with the other atoms held, as a root mean square over sites and directions: Pb 67, Mo 381 and O 465. The root mean square of all the frequencies at Γ, with the three acoustic ones as zero, is 411 cm⁻¹."]}, "run_times": {"this_calculation": ["VASP, revTPSS forces in one displaced cell for Γ phonons, 10 runs (12 atoms, 75 k-points): 2.6 to 6.1 min each on 16 vCPUs, summing to 43 min."]}}